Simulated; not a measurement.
{"formula": "Rb2SrThS4", "space_group": "P2/m", "property": "point defect", "of": {"defect": "Sr vacancy"}, "method": {"name": "r²SCAN+rVV10 supercell at one k-point, searched from several starting structures in PBEsol, corrected for its size, and set against HSE06's band edges", "program": "VASP 6.6.1, with our DFT code for the band edges and the permittivity, and pydefect 0.10.1 for the correction", "known_error": "This sort of defect wasn't checked systematically, but donors' levels deeper than 0.1 eV were 0.4 eV from measured ones on average, and anion vacancies' 0.6 eV, and localised holes were up to 0.8 eV too deep; formation energies were 0.5 eV off for Schottky and Frenkel pairs, nearly all in halides, and a like calculation of neutral oxygen vacancies was 0.8 eV off."}, "notes": ["Charges from +4 to −2 were calculated, in a supercell of 48 atoms whose images lie 11.3 Å apart. There, at one mean-value k-point, away from Γ, VASP relaxed 51 defect structures with PBEsol, and then, with r²SCAN+rVV10, the best at each charge that the defect held. A relaxation stops, often at its first step in the second functional, once it is predicted to gain under 4 meV more in the first or 8 meV in the second, and that gain is counted. One that runs out of steps may have up to 50 meV left. The size correction (after Kumagai and Oba) uses a static permittivity of 7.2 to 12.3 by axis.", "The remaining notes are on the crystal's structure and ground state.", "The gap in r²SCAN+rVV10 is typically 20 to 30% too narrow, by our tests."], "caution": "Some of these results are doubtful; see the notes after them.", "structure": {"cell": {"a": 7.405, "b": 4.277, "c": 7.987, "beta": 107.87}, "sites": [["Rb", "1a", 0, 0, 0], ["Rb", "1e", 0.5, 0.5, 0], ["Sr", "1f", 0, 0.5, 0.5], ["Th", "1g", 0.5, 0, 0.5], ["S", "2m", 0.2556, 0, 0.701], ["S", "2n", 0.2831, 0.5, 0.3007]], "relaxed_in": "r²SCAN+rVV10", "starting_structure": "a calculated one from the Alexandria database"}, "values": {"host_band_gap_eV": 3.2, "stable_charges": [3, 2, -1, -2], "further_charges_may_be_stable": true, "transition_levels": [{"charges": "+3/+2", "above_valence_band_eV": 0.23, "below_conduction_band_eV": 2.97}, {"charges": "+2/-1", "above_valence_band_eV": null, "below_conduction_band_eV": null}, {"charges": "-1/-2", "above_valence_band_eV": 1.41, "below_conduction_band_eV": 1.79, "kind": "hole localised at the defect"}], "formation_energy_with_fermi_level_at_valence_band_top_eV": {"+4": 0.89, "+3": 0.79, "+2": 1.02, "+1": 2.14, "0": 2.97, "-1": 3.74, "-2": 5.15}, "formation_energy_with_fermi_level_in_mid_gap_eV": 1.95, "growth_for_these_energies": {"favours_the_defect": "most", "chemical_potentials_from_elements_at_0_K_eV": {"Sr": -4.84}, "in_equilibrium_with": ["solid SrS from the Materials Project", "solid Rb₂ThS₃ from Alexandria", "solid Rb₂S₅ from the Materials Project", "solid Th₂S₅ from the Materials Project"]}, "opposite_growth": {"chemical_potentials_from_elements_at_0_K_eV": {"Sr": -1.19}, "in_equilibrium_with": ["elemental Rb", "solid SrS from the Materials Project", "solid Rb₂ThS₃ from Alexandria", "solid ThS from the Materials Project"], "adds_to_formation_energy_eV": 3.65}, "unpaired_electrons": {"+3": 1, "+2": 0, "-1": 1, "-2": 0}, "capture_of_a_carrier": {"charge_before": -1, "captures": "electron", "zero_phonon_line_eV": 1.79, "relaxation_energy_eV": 0.69, "mean_phonon_energy_meV": 22, "huang_rhys_factor": 31.6, "classical_barrier_to_nonradiative_capture_eV": 0.44, "emission_peak_if_radiative_eV": 1.1, "emission_width_at_300_K_eV": 0.46}}, "ground_state": {"method": "r²SCAN+rVV10", "program": "our DFT code", "energy_above_hull_meV_per_atom": 1, "magnetic_order": "none"}, "notes_on_the_results": {"notes": ["Aligned by the mean electrostatic potential, HSE06's valence-band top lies 0.37 eV below r²SCAN+rVV10's, and its conduction-band bottom 0.17 eV above r²SCAN+rVV10's, whose gap is 2.66 eV with the supercell's settings. These values leave out spin–orbit coupling, which hardly changes the ground state's gap. Unless it is said below, a deep level stays put while those edges move, so its depth changes by that edge's shift.", "The level (+2/−1) isn't settled, since if the localised hole comes out too deep, it comes out too near the valence band. The crossing (+2/−2) doesn't depend on that, and lies 1.03 eV above the valence-band top. At the level (−1/−2) the hole is localised on a single S (one with 3 Rb, 1 Sr and 1 Th neighbours). Its energy is taken from the orbital that it empties, in the distorted cell with that orbital filled, since r²SCAN would spread it out, and moves with the valence-band top from r²SCAN to HSE06.", "At a charge of −2, its 6 nearest S (at first 2.98 Å away) move about 0.1 Å outwards. At a charge of +2, one S atom nearby moves 3.9 Å, into the empty site, and then has 2 S at 2.11 Å. At a charge of +3, with one unpaired electron and 48% of the atoms' spin on one S, one S atom nearby moves 3.5 Å, into the empty site, and then has 2 S at 2.05 to 2.07 Å. At a charge of −1 the defect has the localised hole. 76% of its orbital is on one S. The S's bond to Th, of 2.68 Å, lengthens by 0.25 Å, its bond to Sr, of 2.94 Å, lengthens by 0.09 Å, and its 3 bonds to Rb, of 3.21 to 3.39 Å, lengthen by between 0.05 and 0.08 Å.", "At a charge of +4 it or the atoms near it can rearrange, but the best such structure that was found misses being stable by 0.11 eV where it comes nearest: one S atom nearby moves 3.3 Å, into the empty site, and then has 3 S at 2.07 to 2.19 Å.", "These energies put the crystal 1 meV per atom above its competing phases of other formulas, which is within the functional's error, so it is taken as level with them, which narrows the chemical potentials' range or fixes them.", "At a charge of −1 the defect can capture an electron from the conduction-band bottom, which frees 1.79 eV. The atoms then move, by 3.9 amu^½ Å in mass-weighted distance, and give 0.69 eV to phonons, so the emission peaks at 1.10 eV. Of that relaxation, 0.25 eV is the correction for the cell's size, mostly for the ions' polarisation beyond it. The motion and its forces are only those within the cell. By the forces that set off that motion, the phonons' mean energy is 22 meV, and so the Huang–Rhys factor is 32. That makes the band 0.29 eV wide at half its height in the cold, and 0.46 eV at 300 K. The two states' parabolas cross 0.44 eV up, which is the classical barrier to capture without light. Any error in HSE06's gap passes into these energies. Stiff modes rule the phonons' mean energy, so the Huang–Rhys factor is a lower bound. In our tests in GaN, this method's emission peaks were 0.15 to 0.9 eV too low.", "At a charge of 0 or above, the vacancy's holes can bond the anions around it in many ways. So further starting structures brought those anions together, or moved one towards the empty site. The most promising new structures, if any, were also relaxed in r²SCAN+rVV10, and count where it finds them clearly lower. A still lower one isn't ruled out. Much of the conduction-band bottom lies on Th, whose 5f levels r²SCAN+rVV10 misplaces, so the defect's levels are less sure than usual. That near the valence-band top, and at so high a charge, (+3/+2) may not lie in the gap at all, given the error of the correction for the cell's size.", "With the Fermi level at the conduction-band bottom, Rb on Sr's site and a distant vacancy of Rb together cost 0.8 eV less, so there this vacancy may turn into such a pair. With the Fermi level at the valence-band top, Th on Sr's site and a distant vacancy of Th together cost 1.7 eV less, so there this vacancy may turn into such a pair. By this method a hole also traps itself in the perfect crystal, by 0.19 eV, so no more than the rest of its depth binds it to the defect.", "These numbers aren't settled, and are only for information. Counted from the valence-band top, the runs put the level (+2/−1) at 0.91 eV.", "With the Fermi level less than 0.63 eV below the conduction-band bottom its energy is below zero, so it would form until it had pushed the Fermi level back.", "The size correction reaches 2.0 eV, so the energy at a charge of +4 is less sure. The level (+3/+2) lies inside r²SCAN's own valence band, and would leave the gap if it moved with that edge to HSE06's. By this method, the last hole at a charge of +3 is bound hardly more deeply, if at all, than one that traps itself in the perfect crystal, which gains 0.19 eV with its self-interaction avoided. So it may belong or pass to the host, and that charge may not be stable. Only the nearest neighbours are listed, so longer bonds may be left out. HSE06 often makes so wide a gap too narrow, by a few tenths of an eV or, in the widest, by over 2 eV, so levels may lie further from one edge or both than is given, and one just inside the true gap may be missed. The edges' error also passes into the formation energies of charged states, and of those with a shallow or localised carrier."]}, "run_times": {"this_property": ["Our DFT code, r²SCAN single point, 2 runs (8 atoms): 8 s (36 k-points) and 12 s (168 k-points) on 4 vCPUs.", "Our DFT code, r²SCAN single point with band energies, 3 runs (8 atoms): from 12 s (36 k-points, bands at 30 k-points) to 15 s (36 k-points, bands at 108 k-points) on 4 vCPUs, summing to 40 s.", "Our DFT code, HSE06 single point with band energies (8 atoms, 48 k-points, bands at 4 k-points): 67 s on 16 vCPUs (Intel Xeon).", "Our DFT code, r²SCAN DFPT Γ-point phonons, permittivity and Born charges with their ground state (8 atoms, 60 k-points, further k-points of its own for the field's response): 36 s on 16 vCPUs (Intel Xeon).", "pydefect, finite-size charge corrections, 54 runs: 1 to 4 s each on 4 vCPUs (AMD EPYC), summing to 2.3 min.", "Its runs, timed or not, include those on the perfect crystal, and any on an element, but not those behind its hull of competing phases."]}}